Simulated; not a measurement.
{"formula": "K2Sr(SeO4)2", "space_group": "R-3m", "property": "effective masses", "method": {"name": "r²SCAN without spin–orbit coupling or phonons, as the bare bands' conductivity masses, averaged over each edge's carriers at 300 K", "program": "The DFT code and BoltzTraP2 26.3.1", "known_error": "We have no test on bands as narrow as its holes', whose masses depend strongly on the functional, and whose real carriers often hop as small polarons, while in our tests the electrons' masses of 12 semiconductors were 8% off HSE06's."}, "notes": ["A carrier's mass is the harmonic mean over directions.", "The distance to the next band is the least at one k-point, among the states within 0.1 eV of the edge.", "The remaining notes are on the crystal's structure and ground state.", "The gap in r²SCAN is typically 20 to 30% too narrow, by our tests."], "values": {"electron_mass_mₑ": 0.56, "electron_masses_by_direction_mₑ": {"in the ab plane": 0.51, "along c": 0.68}, "electron_density_of_states_mass_mₑ": 0.55, "effective_density_of_conduction_states_at_300_K_per_cm3": 1e+19, "conduction_bottom_at": "Γ", "distance_to_the_next_conduction_band_eV": 0.86, "hole_mass_mₑ": 5.2, "hole_masses_by_direction_mₑ": {"in the ab plane": 3.6, "along c": 35}, "hole_density_of_states_mass_mₑ": 6.1, "effective_density_of_valence_states_at_300_K_per_cm3": 3.8e+20, "valence_top_at": "Γ", "distance_to_the_next_valence_band_eV": 0.01}, "structure": {"cell": {"a": 5.673, "c": 21.152}, "sites": [["K", "6c", 0, 0, 0.1992], ["Sr", "3a", 0, 0, 0], ["Se", "6c", 0, 0, 0.4012], ["O", "6c", 0, 0, 0.3236], ["O", "18h", 0.1586, 0.8414, 0.5733]], "relaxed_in": "r²SCAN", "starting_structure": "a calculated one, made by putting other elements into a structure from the Materials Project or the Crystallography Open Database and relaxing it with the learned potential PET-OMat"}, "ground_state": {"method": "r²SCAN", "program": "dft", "energy_above_hull_meV_per_atom": 0, "magnetic_order": "none"}, "run_times": {"this_property": ["r²SCAN single point with band energies, 2 runs (13 atoms, 4×4×4 k-mesh): 11 s (bands at 40 k-points) and 12 s (bands at 80 k-points) on 4 vCPUs (AMD EPYC).", "r²SCAN single point with band energies, 3 runs (13 atoms, 4×4×4 k-mesh): from 7 s (bands at 126 k-points) to 11 s (bands at 320 k-points) on 16 vCPUs, summing to 28 s.", "BoltzTraP2, band interpolation and Boltzmann transport (13 atoms, 7 bands, 222 irreducible k-points): 5 s on 4 vCPUs (AMD EPYC).", "Together these used 9.3 vCPU-minutes."]}}